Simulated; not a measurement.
{"formula": "YNiSi", "space_group": "Pnma", "property": "orbital make-up of the electronic states", "method": {"name": "r²SCAN, with Löwdin's projections of the states", "program": "our DFT code", "known_error": "In our tests on 61 crystals, our DFT code and VASP agreed within 0.05 eV on a centre and 1 point on a share nine times in ten, but another choice of orbitals often changes a share by 10 to 60% of itself, and typically moves a centre by 0.1 eV, or by 0.3 for an early metal's d and 0.7 for a metal's p."}, "notes": ["Our DFT code projects the states on free atoms' orbitals, made orthogonal by Löwdin's method, and our own script averages over energy, so counts and shares are approximate.", "A shell's centre is the mean energy of the middle 80% of its filled states, over all its element's atoms, and its marks are the means around their 10% and 90% points. Its count includes its share of the bonds, so a formally empty shell has one too.", "Energies are from the Fermi level, and states are counted down to −12 eV, or −17 for Y 4d and Si 3p. A shell may have gaps between its marks, so its centre is a mean and needn't be a level. Weight in a distant band can pull a mark far out, and the centre too.", "Densities of states are of both spins, and are converged to about 5%, except beside narrow peaks and in dips. Those at the Fermi level are averaged over about 0.1 eV, so beside a steep edge they take in its tail.", "The rest of the states lies in shells that aren't named, such as most elements' outer s, or in no orbital, as between the atoms. Most metals' empty p shells aren't projected on, so their neighbours' counts and shares take in part of that weight.", "The d shell of Y is wide enough to take in part of the neighbours' states, so its weight in the filled states and at the Fermi level can be too high.", "The remaining notes are on the crystal's structure and ground state.", "A real form can lie above another if it is made at high pressure or temperature. DFT can also misrank two forms, as r²SCAN puts rutile above anatase, and hcp Co above bcc."], "structure": {"cell": {"a": 6.875, "b": 4.14, "c": 7.15}, "sites": [["Y", "4c", 0.0087, 0.25, 0.2022], ["Ni", "4c", 0.3146, 0.25, 0.9191], ["Si", "4c", 0.1917, 0.25, 0.5881]], "relaxed_in": "r²SCAN", "starting_structure": "a calculated one from the Materials Project"}, "values": {"filled_shells": {"Y 4d": {"electrons_per_atom": 2.2, "centre_eV": -2.63, "lower_mark_eV": -7.0, "upper_mark_eV": -0.4}, "Ni 3d": {"electrons_per_atom": 8.8, "centre_eV": -1.97, "lower_mark_eV": -3.1, "upper_mark_eV": -0.9}, "Si 3p": {"electrons_per_atom": 3.2, "centre_eV": -2.8, "lower_mark_eV": -4.7, "upper_mark_eV": -0.6}}, "states_at_the_fermi_level_per_eV_per_atom": 0.55, "mean_states_per_eV_per_atom_in_ranges_from_the_fermi_level": {"−1.5 to 0 eV": 0.83, "−0.3 to 0 eV": 0.64, "0 to 0.3 eV": 0.43, "0 to 1.5 eV": 0.48}, "shares_at_the_fermi_level_percent": {"Ni 3d": 35, "Y 4d": 31, "Si 3p": 26, "the rest": 8}, "states_at_the_fermi_level_per_eV_per_atom_of_its_element": {"Y 4d": 0.52, "Ni 3d": 0.59, "Si 3p": 0.42}}, "ground_state": {"method": "r²SCAN", "program": "our DFT code", "energy_above_hull_meV_per_atom": 9, "magnetic_order": "none"}, "notes_on_the_results": {"notes": ["Within 1.5 eV of the Fermi level the density of states, per eV and atom and averaged over about 0.1 eV, is highest (1.53) at the lower end of that range. Within 1.5 eV of the Fermi level it is lowest (0.29) at +0.60 eV.", "The remaining notes are on the crystal's structure and ground state.", "The crystal lies 9 meV per atom above another structure of this formula, one built by analogy with a form of CeNiSi, in space group I4_1md."]}, "run_times": {"this_property": ["Our DFT code, r²SCAN single point with density of states (12 atoms, 225 k-points, 1,440-point k-mesh for the density of states): 24 s on 16 vCPUs (AMD EPYC)."]}}